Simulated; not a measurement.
{"formula": "Ac2ONF", "space_group": "P3m1", "property": "electric field gradients and quadrupole couplings", "method": {"name": "r²SCAN", "program": "dft", "known_error": "In our tests on 74 crystals, 83 quadrupole couplings of various elements lay typically 10% from the measured ones, and within 25% four times in five, though small ones can be far off."}, "notes": ["The gradients are for atoms at rest. Vzz is the tensor's principal value of largest size. A coupling is the size of eQVzz/h, for the isotope's tabulated quadrupole moment Q (Stone, IAEA, INDC(NDS)-0833, 2021). A site's number counts its element's sites in the structure's order.", "We haven't compared a gradient at Ac1 and Ac2 with measurement, so the known error doesn't cover it.", "The values leave out spin–orbit coupling.", "The remaining notes are on the crystal's structure and ground state.", "The gap in r²SCAN is typically 20 to 30% too narrow, by our tests.", "With spin–orbit coupling a gap in r²SCAN is usually too narrow, so it needn't be nearer the real one than the gap without."], "structure": {"cell": {"a": 4.241, "c": 6.146}, "sites": [["Ac", "1a", 0, 0, 0], ["Ac", "1b", "1/3", "2/3", 0.4825], ["O", "1a", 0, 0, 0.4168], ["N", "1b", "1/3", "2/3", 0.0893], ["F", "1c", "2/3", "1/3", 0.7134]], "relaxed_in": "r²SCAN", "starting_structure": "a calculated one from the Alexandria database"}, "values": {"sites": {"Ac1": {"Vzz_1e21_V_per_m2": 38.9, "asymmetry": 0.0}, "Ac2": {"Vzz_1e21_V_per_m2": 30.2, "asymmetry": 0.0}, "O": {"Vzz_1e21_V_per_m2": 1.81, "asymmetry": 0.0, "isotope": "17O", "quadrupole_coupling_size_MHz": 1.12, "highest_NQR_line_MHz": 0.336}, "N": {"Vzz_1e21_V_per_m2": 0.46, "asymmetry": 0.0, "Vzz_axis": "along c (towards a neighbouring Ac)", "isotope": "14N", "quadrupole_coupling_size_MHz": 0.229, "highest_NQR_line_MHz": 0.171}, "F": {"Vzz_1e21_V_per_m2": -0.56, "asymmetry": 0.0}}}, "ground_state": {"method": "r²SCAN", "program": "dft", "energy_above_hull_meV_per_atom": 16, "magnetic_order": "none"}, "notes_on_the_results": {"notes": ["By Löwdin's projections, N's p orbital along the axis of Vzz holds 1.34 electrons, and the two across it 1.35 each on average. These counts move charge from anions to cations, so they compare only between sites with like neighbours, and to about 0.03 electron. In our tests an imbalance of under 0.2 electron followed the gradient poorly."]}, "run_times": {"this_property": ["r²SCAN single point with electric field gradients (5 atoms, 450 k-points): 7 s on 4 vCPUs (AMD EPYC).", "r²SCAN single point (5 atoms, 450 k-points): 19 s on 4 vCPUs (Intel Xeon).", "Together these used 1.7 vCPU-minutes."]}}